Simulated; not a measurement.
{"formula": "Ca2Mg(CO3)3", "space_group": "P31c", "property": "lattice thermal conductivity", "of": {"temperature_K": 300}, "method": {"name": "the phonons' Boltzmann equation with three-phonon, four-phonon and isotope scattering, and wave-like tunnelling between branches, on forces from r²SCAN", "program": "The DFT code, and phono3py 4.13, with our own scripts for the force constants, the four-phonon rates and the isotopes' scattering", "known_error": "In our test of r²SCAN near 300 K on 44 crystals that are bonded in three dimensions, it lay typically 13% above single crystals' measured values and 50% above polycrystals', and one in ten was off by a factor of 2. Our first tests had four-phonon rates from the quartic constants alone. With this record's method, on r²SCAN's or r²SCAN+rVV10's forces from the DFT code, 68 crystals' conductivities near 300 K lay a median of 12% above their measured values, and missed them by a factor of 1.3 on average. Most of those have no molecular ion."}, "notes": ["Ca and Mg are ordered here on sites with like surroundings, over which a real sample may mix them at random. The conductivity is the ordered model's. Scattering by disorder is left out, so the disordered alloy's may be several times lower, above all where it mixes unlike masses.", "The conductivity is a mean over directions, for the perfect lattice as it is at 0 K, whether or not that survives to this temperature.", "The force constants were fitted to the forces in 48 randomly displaced supercells, with Born charges found by perturbation theory with r²SCAN.", "The strongest bonds set the cubic forces' share, which says little of a loosely held atom.", "The carriers' medians are weighted by the heat that each mode carries, and that of the free path needn't be the product of the other two. These medians follow whichever modes still carry the heat, so more scattering can raise them.", "Branches are counted from the lowest at each wavevector.", "The phonons' mesh has 147 wavevectors, and a listed mode's share of the heat is that of all its equivalent wavevectors together. The modes nearest Γ also stand for the longer waves that the mesh misses, so their shares, and those of the lowest frequencies, depend on the mesh.", "Tunnelling between branches is in the conductivity, and is left out of the shares of the heat and of the medians.", "An element's sites are numbered in the order in which the structure lists them.", "Wavevectors q are in the reciprocal axes of the conventional cell.", "The remaining notes are on the crystal's structure and ground state.", "The gap in r²SCAN is typically 20 to 30% too narrow, by our tests."], "values": {"conductivity_W_per_m_K": 2.8, "conductivity_by_axis_W_per_m_K": {"a": 2.8, "b": 2.8, "c": 2.7}, "isotopically_pure_conductivity_W_per_m_K": 2.8, "conductivity_in_100_nm_grains_W_per_m_K": 2.4, "conductivity_by_axis_within_one_100_nm_grain_W_per_m_K": {"a": 2.5, "b": 2.5, "c": 2.2}, "frequency_below_which_heat_is_carried_in_100_nm_grains_cm-1": {"50%": 86, "90%": 211}, "percent_of_heat_by_the_lowest_three_branches_in_100_nm_grains": 36, "lattice_thermal_diffusivity_mm2_per_s": 1.2, "isochoric_heat_capacity_MJ_per_m3_K": 2.3, "heat_carriers": {"median_free_path_nm": null, "median_speed_km_per_s": 2.8, "median_lifetime_ps": null, "percent_of_heat_capacity_that_carries_half_the_heat": null}, "frequency_below_which_heat_is_carried_cm-1": {"50%": 81, "90%": 192}, "percent_of_heat_by_frequency_cm-1": {"0 to 50": 32, "50 to 100": 36, "100 to 150": 14, "150 to 200": 9, "200 to 250": 3, "250 to 300": 2, "over 300": 5}, "percent_of_heat_by_branch": {"1": 15, "2": 16, "3": 6, "4": 9, "5": 13, "6": 4, "7 to 90": 38}, "modes_that_carry_the_most_heat": [{"branch": 5, "at": "q = (0, 0, 1/3)", "equivalent_wavevectors": 2, "frequency_cm-1": 43, "speed_km_per_s": 6.4, "lifetime_ps": null, "percent_of_heat": null}, {"branch": 1, "at": "q = (1/7, 0, 1/3)", "equivalent_wavevectors": 12, "frequency_cm-1": 44, "speed_km_per_s": 3.4, "lifetime_ps": null, "percent_of_heat": null}, {"branch": 2, "at": "q = (1/7, 0, 1/3)", "equivalent_wavevectors": 12, "frequency_cm-1": 48, "speed_km_per_s": 3.4, "lifetime_ps": null, "percent_of_heat": null}, {"branch": 2, "at": "q = (1/7, 0, 0)", "equivalent_wavevectors": 6, "frequency_cm-1": 46, "speed_km_per_s": 3.7, "lifetime_ps": null, "percent_of_heat": null}, {"branch": 7, "at": "q = (1/7, 0, 0)", "equivalent_wavevectors": 6, "frequency_cm-1": 90, "speed_km_per_s": 4.9, "lifetime_ps": null, "percent_of_heat": null}, {"branch": 4, "at": "q = (1/7, 0, 1/3)", "equivalent_wavevectors": 12, "frequency_cm-1": 65, "speed_km_per_s": 3.5, "lifetime_ps": null, "percent_of_heat": null}, {"branch": 1, "at": "q = (1/7, 0, 0)", "equivalent_wavevectors": 6, "frequency_cm-1": 29, "speed_km_per_s": 2.5, "lifetime_ps": null, "percent_of_heat": null}, {"branch": 10, "at": "q = (0, 0, 1/3)", "equivalent_wavevectors": 2, "frequency_cm-1": 85, "speed_km_per_s": 6.0, "lifetime_ps": null, "percent_of_heat": null}], "heat_capacity_weighted_anharmonic_linewidth_percent_of_frequency": 2.5, "cubic_forces_at_classical_thermal_displacements_percent_of_harmonic": 13, "four_phonon_percent_of_heat_carrying_phonons_scattering": 11, "tunnelling_percent_of_conductivity": 22}, "structure": {"cell": {"a": 4.843, "c": 16.598}, "sites": [["Ca", "2a", 0, 0, 0], ["Ca", "2b", "1/3", "2/3", 0.1816], ["Mg", "2b", "1/3", "2/3", 0.8394], ["C", "2a", 0, 0, 0.2667], ["C", "2b", "1/3", "2/3", 0.4115], ["C", "2b", "1/3", "2/3", 0.5936], ["O", "6c", 0.0389, 0.2827, 0.7657], ["O", "6c", 0.0516, 0.6305, 0.4129], ["O", "6c", 0.0725, 0.6752, 0.5933]], "relaxed_in": "r²SCAN", "starting_structure": "a calculated one from the Materials Project"}, "ground_state": {"method": "r²SCAN", "program": "dft", "energy_above_hull_meV_per_atom": 12, "magnetic_order": "none"}, "notes_on_the_results": {"notes": ["The isotopes' scattering is by Tamura's formula, with each atom's density of modes from our own sum over 11,111 wavevectors, in place of phono3py's widths.", "The four-phonon rates are our own sum of the golden rule. Beside the quartic constants, their amplitude has the cubic ones in second order, which cancel much of the quartic term where stiff bonds swing.", "Resonances, which the three-phonon rates already count, are subtracted from the four-phonon ones, and a rate that then falls below zero is set to zero.", "The conductivity along c may not be converged, since the mesh of phonons has no more wavevectors along c than the coarser one that checks it.", "The values along a and b are rough, since in the relaxation-time approximation they change by 21% between a coarser mesh of phonons and this one.", "In a piezoelectric crystal single modes' lifetimes are sensitive to the dynamical quadrupoles, which are left out. So the listed modes have no lifetimes or shares of the heat, and only the speed is given for the carriers.", "The conductivity would be 10% higher without four-phonon scattering, and unchanged in the relaxation-time approximation.", "Our own correction for the longest sound waves, which phono3py's mesh samples poorly, gives 10% of the conductivity.", "The grains' walls are taken to scatter every phonon. The conductivity in grains includes 0.60 W/(m K) of tunnelling, which was calculated again with the walls' scattering added to the modes' widths. The values by axis within one grain include tunnelling.", "Tunnelling isn't calculated again for the mean values without four-phonon scattering and with one isotope of each element, but is held at 0.60 W/(m K).", "By the fitted force constants, the lowest optical mode at Γ is 38 cm⁻¹, moving the atoms mostly perpendicular to c, with 63% of its kinetic energy on O (22% on O3 and 21% on O1), 16% on Ca (16% on Ca2) and 13% on C; and the lowest mode of the waves that double the cell, at A, is 25 cm⁻¹, moving the atoms mostly perpendicular to c, with 55% of its kinetic energy on O (19% on O3 and 18% on O1), 24% on Ca (15% on Ca2) and 13% on C. Under 40 cm⁻¹ the fit can be off by tens of cm⁻¹, and can hide a weak instability. A mode can be low because its atoms are heavy, so these shares needn't show which atom is held most loosely.", "A separate calculation of its harmonic spectrum, by frozen waves, found no imaginary mode at its own wavevectors."]}, "run_times": {"this_property": ["Drawing of randomly displaced supercells: 3 s on 4 vCPUs (AMD EPYC).", "r²SCAN single point, 52 runs: from 7 s (90 atoms, 3 k-points) to 25 s (150 atoms, 4 k-points) on 16 vCPUs, summing to 12 min.", "r²SCAN DFPT permittivity and Born charges with their ground state (30 atoms, 48 k-points, further k-points of its own for the field's response): 16 s on 16 vCPUs (AMD EPYC).", "phono3py and our own script, phonon Boltzmann transport with three-phonon scattering and randomly sampled four-phonon processes, after a fit of force constants to given forces (30 atoms, 147 three-phonon q-points): 20 min on 16 vCPUs (AMD EPYC).", "Together these used 8.5 vCPU-hours."]}}